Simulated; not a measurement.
{"formula": "ZnTe", "space_group": "F-43m", "property": "point defect", "of": {"defect": "I on Te's site"}, "method": {"name": "r²SCAN+rVV10 supercell at one k-point, searched from several starting structures in PBEsol, corrected for its size, and set against HSE06's band edges", "program": "VASP 6.6.1, with our DFT code for the band edges and the permittivity, and pydefect 0.10.1 for the correction", "known_error": "Twenty donors' levels were 0.15 eV from measured ones on average, but the seven deeper than 0.1 eV were 0.4 off and the worst 1.4; formation energies were 0.5 eV off for Schottky and Frenkel pairs, nearly all in halides, and a like calculation of neutral oxygen vacancies was 0.8 eV off."}, "notes": ["Charges from +1 to −1 were calculated, in a supercell of 54 atoms whose images lie 12.9 Å apart. There, at one mean-value k-point, away from Γ, VASP relaxed nine defect structures with PBEsol, and then, with r²SCAN+rVV10, the best at each charge that the defect held. A relaxation stops, often at its first step in the second functional, once it is predicted to gain under 4 meV more in the first or 8 meV in the second, and that gain is counted. One that runs out of steps may have up to 50 meV left. The size correction (after Kumagai and Oba) uses a static permittivity of 10.3.", "The remaining notes are on the crystal's structure and ground state.", "The gap in r²SCAN+rVV10 is typically 20 to 30% too narrow, by our tests.", "With spin–orbit coupling a gap in r²SCAN+rVV10 is usually too narrow, so it needn't be nearer the real one than the gap without."], "caution": "Some of these results are doubtful; see the notes after them.", "structure": {"cell": {"a": 6.082}, "sites": [["Zn", "4a", 0, 0, 0], ["Te", "4c", 0.25, 0.25, 0.25]], "relaxed_in": "r²SCAN+rVV10", "starting_structure": "a calculated one from the Materials Project"}, "values": {"host_band_gap_eV": 2.32, "stable_charges": [1, -1], "further_charges_may_be_stable": true, "transition_levels": [{"charges": "+1/-1", "above_valence_band_eV": 2.25, "below_conduction_band_eV": 0.07}], "formation_energy_with_fermi_level_at_valence_band_top_eV": {"+1": -0.42, "-1": 4.08}, "formation_energy_with_fermi_level_in_mid_gap_eV": 0.74, "growth_for_these_energies": {"favours_the_defect": "most", "chemical_potentials_from_elements_at_0_K_eV": {"I": -1.06, "Te": -1.07}, "in_equilibrium_with": ["I₂ gas at 1000 K and 1 bar", "elemental Zn"]}}, "ground_state": {"method": "r²SCAN+rVV10", "program": "our DFT code", "energy_above_hull_meV_per_atom": 0, "magnetic_order": "none"}, "notes_on_the_results": {"notes": ["Aligned by the mean electrostatic potential, HSE06's valence-band top lies 0.26 eV below r²SCAN+rVV10's, and its conduction-band bottom 0.22 eV above r²SCAN+rVV10's, whose gap is 1.84 eV with the supercell's settings. These values leave out spin–orbit coupling, which narrows the ground state's gap by 0.28 eV. Unless it is said below, a deep level stays put while those edges move, so its depth changes by that edge's shift.", "The level (+1/−1) takes more than one electron at once, but there the charge 0 lies 0.05 eV higher by a hydrogen-like estimate, so near that a negative U isn't shown.", "At a charge of +1, it has 4 Zn at 2.81 to 2.88 Å, where Te had 4 Zn at 2.63 Å. At a charge of −1, it has 3 Zn at 2.76 Å, where Te had 4 Zn at 2.63 Å (of which 1 Zn is now 4.76 Å away), and one Zn atom has moved 2.1 Å away from the defect's site.", "At a charge of −1 the extra electrons spread widely from each of the search's usual starting structures that settled in PBEsol, whose conduction band lies too low. So four distorted starting structures were relaxed again at a k-point where that band lies 0.42 eV higher. The lowest structure that kept those electrons localised was relaxed in r²SCAN+rVV10 at the usual k-point, and kept them there too.", "I₂ is taken as no richer than at 1000 K and 1 bar, and all else is at 0 K. With the Fermi level less than 0.42 eV above the valence-band top its energy is below zero, so it would form until it had pushed the Fermi level back.", "The level (+1/−1) lies so near the conduction-band bottom that the charge −1 may not be stable. Only the nearest neighbours are listed, so longer bonds may be left out.", "The remaining notes are on the crystal's structure and ground state.", "The crystal's relaxation began in space group P3_1 with 6 atoms in the primitive cell, and ended within 0.03 Å of the higher symmetry of space group F-43m."]}, "run_times": {"this_property": ["Our DFT code, r²SCAN single point, 2 runs (2 atoms): 4 s (6×6×6 k-mesh) and 6 s (9×9×9 k-mesh) on 4 vCPUs.", "Our DFT code, r²SCAN single point with band energies, 3 runs (2 atoms): from 5 s (7×7×7 k-mesh, bands at 4 k-points) to 7 s (6×6×6 k-mesh, bands at 45 k-points) on 4 vCPUs (AMD EPYC), summing to 18 s.", "Our DFT code, HSE06 single point with band energies (2 atoms, 6×6×6 k-mesh, bands at 3 k-points): 13 s on 16 vCPUs (AMD EPYC).", "Our DFT code, r²SCAN DFPT Γ-point phonons, permittivity and Born charges with their ground state (2 atoms, 7×7×7 k-mesh, further k-points of its own for the field's response): 16 s on 4 vCPUs (AMD EPYC).", "pydefect, finite-size charge corrections, 13 runs: 2 to 3 s each on 4 vCPUs (Intel Xeon), summing to 27 s.", "Its runs, timed or not, include those on the perfect crystal, and any on an element, but not those behind its hull of competing phases."]}}